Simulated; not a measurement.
{"formula": "Ca2Rh3GaSi4", "space_group": "P-4m2", "property": "plasma frequency and Fermi velocity", "method": {"name": "r²SCAN", "program": "The DFT code and BoltzTraP2 26.3.1", "known_error": "In our tests on 28 metals, its plasma frequencies missed the measured ones by 13% in the median and were mostly too high, most of all in the magnets Fe and FeSn, at 1.7 and 2.6 times the measured."}, "notes": ["BoltzTraP2 interpolated the bands from 765 irreducible k-points. The sums over the Fermi surface are at 300 K, without spin–orbit coupling. The plasma frequency is Drude's, unscreened. All electrons are taken to have one mean free path λ, which isn't calculated. Correlations that make electrons heavier are left out."], "values": {"plasma_frequency_eV": 4.69, "rms_fermi_velocity_1e5_m_per_s": 5.29, "resistivity_times_mean_free_path_1e-16_ohm_m2": 12.4, "lowest_plasma_frequency_eV": 2.85, "highest_plasma_frequency_eV": 5.38, "resistivity_times_mean_free_path_along_best_axis_1e-16_ohm_m2": 9.49, "resistivity_times_mean_free_path_along_worst_axis_1e-16_ohm_m2": 31.8}, "structure": {"cell": {"a": 4.057, "c": 10.282}, "sites": [["Ca", "2g", 0, 0.5, 0.2537], ["Rh", "1a", 0, 0, 0], ["Rh", "2g", 0, 0.5, 0.6236], ["Ga", "1b", 0.5, 0.5, 0], ["Si", "1c", 0.5, 0.5, 0.5], ["Si", "1d", 0, 0, 0.5], ["Si", "2g", 0, 0.5, 0.8587]], "relaxed_in": "r²SCAN", "starting_structure": "a calculated one from the Alexandria database"}, "ground_state": {"method": "r²SCAN", "program": "dft", "energy_above_hull_meV_per_atom": 108, "magnetic_order": "none"}, "notes_on_the_results": {"notes": ["The plasma frequency is 5.38 eV in the ab plane and 2.85 along c, with a root mean square of 4.69. On their own k-mesh, these sums have 0.51 states per eV and atom at the Fermi level.", "The resistivity times λ is 9.49 × 10⁻¹⁶ Ω m² in the ab plane and 31.8 along c, with a harmonic mean of 12.4."]}, "run_times": {"this_property": ["r²SCAN single point with band energies (10 atoms, 256 k-points, bands at 56 k-points): 27 s on 4 vCPUs (AMD EPYC).", "r²SCAN single point with band energies, 6 runs (10 atoms, 256 k-points): from 12 s (bands at 135 k-points) to 22 s (bands at 765 k-points) on 16 vCPUs, summing to 99 s.", "BoltzTraP2, band interpolation and Boltzmann transport, 4 runs (10 atoms, 7 bands): from 5 s (56 irreducible k-points) to 9 s (765 irreducible k-points) on 4 vCPUs (AMD EPYC), summing to 28 s.", "Together these used 30 vCPU-minutes."]}}